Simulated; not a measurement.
{"formula": "ScPdAl3", "space_group": "Pnma", "property": "orbital make-up of the electronic states", "method": {"name": "r²SCAN, with Löwdin's projections of the states", "program": "our DFT code", "known_error": "In our tests on 61 crystals, our DFT code and VASP agreed within 0.05 eV on a centre and 1 point on a share nine times in ten, but another choice of orbitals often changes a share by 10 to 60% of itself, and typically moves a centre by 0.1 eV, or by 0.3 for an early metal's d and 0.7 for a metal's p."}, "notes": ["Our DFT code projects the states on free atoms' orbitals, made orthogonal by Löwdin's method, and our own script averages over energy, so counts and shares are approximate.", "A shell's centre is the mean energy of the middle 80% of its filled states, over all its element's atoms, and its marks are the means around their 10% and 90% points. Its count includes its share of the bonds, so a formally empty shell has one too.", "Energies are from the Fermi level, and states are counted down to −12 eV, or −17 for Sc 3d and Al 3p. A shell may have gaps between its marks, so its centre is a mean and needn't be a level. Weight in a distant band can pull a mark far out, and the centre too.", "Densities of states are of both spins, and are converged to about 5%, except beside narrow peaks and in dips. Those at the Fermi level are averaged over about 0.1 eV, so beside a steep edge they take in its tail.", "The rest of the states lies in shells that aren't named, such as most elements' outer s, or in no orbital, as between the atoms. Most metals' empty p shells aren't projected on, so their neighbours' counts and shares take in part of that weight.", "The d shell of Sc is wide enough to take in part of the neighbours' states, so its weight in the filled states and at the Fermi level can be too high."], "structure": {"cell": {"a": 8.188, "b": 4.031, "c": 10.657}, "sites": [["Sc", "4c", 0.1843, 0.25, 0.0084], ["Pd", "4c", 0.1129, 0.25, 0.36], ["Al", "4c", 0.0648, 0.25, 0.5903], ["Al", "4c", 0.3575, 0.25, 0.7108], ["Al", "4c", 0.3985, 0.25, 0.2995]], "relaxed_in": "r²SCAN", "starting_structure": "a calculated one from the Alexandria database"}, "values": {"filled_shells": {"Sc 3d": {"electrons_per_atom": 1.8, "centre_eV": -1.54, "lower_mark_eV": -4.9, "upper_mark_eV": -0.2}, "Pd 4d": {"electrons_per_atom": 9.3, "centre_eV": -4.56, "lower_mark_eV": -5.8, "upper_mark_eV": -2.7}, "Al 3p": {"electrons_per_atom": 2.3, "centre_eV": -3.34, "lower_mark_eV": -7.3, "upper_mark_eV": -0.7}}, "states_at_the_fermi_level_per_eV_per_atom": 0.44, "mean_states_per_eV_per_atom_in_ranges_from_the_fermi_level": {"−1.5 to 0 eV": 0.48, "−0.3 to 0 eV": 0.5, "0 to 0.3 eV": 0.39, "0 to 1.5 eV": 0.4}, "shares_at_the_fermi_level_percent": {"Sc 3d": 43, "Al 3p": 38, "Pd 4d": 7, "the rest": 12}, "states_at_the_fermi_level_per_eV_per_atom_of_its_element": {"Sc 3d": 0.96, "Pd 4d": 0.15, "Al 3p": 0.28}}, "ground_state": {"method": "r²SCAN", "program": "our DFT code", "energy_above_hull_meV_per_atom": 86, "magnetic_order": "none"}, "notes_on_the_results": {"notes": ["Within 1.5 eV of the Fermi level the density of states, per eV and atom and averaged over about 0.1 eV, is highest (0.59) at +1.45 eV. Within 1.5 eV of the Fermi level it is lowest (0.28) at +1.05 eV."]}, "run_times": {"this_property": ["Our DFT code, r²SCAN single point with density of states (20 atoms, 180 k-points, 896-point k-mesh for the density of states): 35 s on 16 vCPUs (AMD EPYC)."]}}